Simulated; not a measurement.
{"material": "amorphous AlLuO₃ on GaSb", "family": "amorphous insulators on silicon, germanium and other cubic channels", "design": {"channel": "GaSb", "host": "Al", "guest": "Lu", "share": 0.5, "nitrogen": 0}, "what": "one periodic stack of amorphous AlLuO₃ and GaSb(001), with two interfaces", "formula": "Al33Ga48Lu33O111Sb40", "method": "A stack is periodic, with two abrupt interfaces on GaSb(001), and has no native oxide, interlayer, hydrogen or fixed charge. Both of the channel's faces end in Ga. The insulator has just enough extra anions to take the electrons of the faces' cut bonds. The insulator was melted and quenched between the faces by the learned potential PET-MAD, with every mass set to 25 u, under restraints that keep the channel whole, its back bonds free of anions, the anions apart and the film unpolarised. Then r²SCAN relaxed it for up to about eight steps at one k-point, with the channel's inner planes held, and lined up the two sides by the potentials at their atoms. The insulator's edges are medians over 6 cells of the glass alone, which PET-MAD quenched and r²SCAN relaxed. They are from PBE0 with 1/ε∞ of exact exchange, in one snapshot of PET-MAD's zero-point and 300 K vibrations. The channel's edges are HSE06's at r²SCAN's lattice, with the valence edge raised as spin–orbit coupling raises r²SCAN's. The code is our DFT code, but for the channel's lattice and spin–orbit shift and the glass's ε∞, which are VASP's.", "check_against_measurements": {"summary": "This method failed its check, against internal photoemission from one group on 12 channels and photoemission from seven groups on silicon. Between channels, a change in the insulator's conduction edge over the channel's valence edge was 0.68 eV off (root mean square), where 0.5 was allowed and predicting no change gives 0.70. A change of insulator was 0.69 eV off for electrons, against 0.64, and 0.87 for holes, against 0.92. Without silica, both were about twice as far off as predicting no change. Against internal photoemission, the conduction edges of insulators other than silica lay 0.5 eV too low on silicon, on average, and 0.5 eV too high on germanium. Barriers for holes were 0.7 eV too high on average, and Al₂O₃'s and HfO₂'s on silicon 0.9 to 2.3 eV too high. Nine of the alloy channels weren't compared, SiGe among them. The channel's gap, which the barrier for electrons subtracts, is unchecked, as are the density, the permittivity and the bonds.", "properties": {}}, "caveats": ["The potential feels no long-range field, and it sets where the ions near the interface end up, and so the interface's dipole. Melting eight pairs again in r²SCAN moved their mean barriers by up to 0.7 eV, and the standard errors leave that out.", "A stack has a gap if r²SCAN gives it over 0.3 eV at its one k-point. The others are averaged in, and the mean is unsound if they are the majority.", "By our own rule, a cell is partly crystallised if its cations' strongest Bragg peak is over half a perfect crystal's. Glassy ones have 0.15 to 0.4 of it, and some lie between.", "The hybrid's gaps of these glasses can miss those of real films by about 2 eV either way. Silica's is 9.9 eV against a measured 8.9 (Afanas'ev and Stesmans, 2000)."], "against_photoemission": "This very pair wasn't compared. In the check's Al₂O₃ on GaSb, the insulator's conduction edge over the channel's valence edge is within 0.1 eV of one group's measured value, and the barrier for holes is 1.14 eV above what follows from that group's gap of the insulator. This design may miss by another amount.", "this_stack": {"electron_barrier_ev": 2.853, "hole_barrier_ev": 3.027, "r2scan_gap_at_one_k_point_ev": 0.28}, "mean_of_all_stacks": {"electron_barrier_ev": 2.304, "hole_barrier_ev": 3.576, "percent_with_a_gap": 90.0}, "partly_crystallised": false, "strongest_bragg_peak_of_the_cations": 0.173, "mean_atom_of_the_channel_faces": {"bonds_to_insulator_anions": 1.812, "bonds_to_insulator_cations": 0.188, "bonds_along_the_face": 0.125, "share_with_under_four_bonds": 0.062}, "largest_force_left_ev_angstrom": 0.144, "quench_ps": 13.8, "structure_from_learned_potential": {"lattice_angstrom": [[12.272, 0.0, 0.0], [0.0, 12.272, 0.0], [0.0, 0.0, 32.449]], "sites_fractional": [["Ga", 0.9542, 0.9986, 0.4728], ["Ga", 0.2893, 0.2829, 0.4725], ["Ga", 0.0339, 0.5055, 0.4716], ["Ga", 0.2185, 0.7182, 0.4683], ["Ga", 0.5536, 0.0698, 0.482], ["Ga", 0.7013, 0.2146, 0.4704], ["Ga", 0.5303, 0.511, 0.4773], ["Ga", 0.7387, 0.732, 0.4657], ["Sb", 0.1351, 0.369, 0.4233], ["Sb", 0.3866, 0.126, 0.4292], ["Sb", 0.1114, 0.8793, 0.4292], ["Sb", 0.3818, 0.622, 0.4276], ["Sb", 0.622, 0.3745, 0.4243], ["Sb", 0.8592, 0.1309, 0.4213], ["Sb", 0.6199, 0.8865, 0.4306], ["Sb", 0.8851, 0.6173, 0.4246], ["Ga", 0.9997, 0.25, 0.3785], ["Ga", 0.2488, 0.0, 0.3823], ["Ga", 0.0002, 0.7518, 0.3787], ["Ga", 0.2555, 0.5026, 0.3788], ["Ga", 0.4974, 0.2497, 0.3781], ["Ga", 0.744, 0.9942, 0.378], ["Ga", 0.5004, 0.7542, 0.3813], ["Ga", 0.7517, 0.4999, 0.3788], ["Sb", 0.125, 0.125, 0.3309], ["Sb", 0.375, 0.375, 0.3309], ["Sb", 0.125, 0.625, 0.3309], ["Sb", 0.375, 0.875, 0.3309], ["Sb", 0.625, 0.125, 0.3309], ["Sb", 0.875, 0.375, 0.3309], ["Sb", 0.625, 0.625, 0.3309], ["Sb", 0.875, 0.875, 0.3309], ["Ga", 0.0, 0.0, 0.2836], ["Ga", 0.25, 0.25, 0.2836], ["Ga", 0.0, 0.5, 0.2836], ["Ga", 0.25, 0.75, 0.2836], ["Ga", 0.5, 0.0, 0.2836], ["Ga", 0.75, 0.25, 0.2836], ["Ga", 0.5, 0.5, 0.2836], ["Ga", 0.75, 0.75, 0.2836], ["Sb", 0.125, 0.375, 0.2364], ["Sb", 0.375, 0.125, 0.2364], ["Sb", 0.125, 0.875, 0.2364], ["Sb", 0.375, 0.625, 0.2364], ["Sb", 0.625, 0.375, 0.2364], ["Sb", 0.875, 0.125, 0.2364], ["Sb", 0.625, 0.875, 0.2364], ["Sb", 0.875, 0.625, 0.2364], ["Ga", 0.0, 0.25, 0.1891], ["Ga", 0.25, 0.0, 0.1891], ["Ga", 0.0, 0.75, 0.1891], ["Ga", 0.25, 0.5, 0.1891], ["Ga", 0.5, 0.25, 0.1891], ["Ga", 0.75, 0.0, 0.1891], ["Ga", 0.5, 0.75, 0.1891], ["Ga", 0.75, 0.5, 0.1891], ["Sb", 0.125, 0.125, 0.1418], ["Sb", 0.375, 0.375, 0.1418], ["Sb", 0.125, 0.625, 0.1418], ["Sb", 0.375, 0.875, 0.1418], ["Sb", 0.625, 0.125, 0.1418], ["Sb", 0.875, 0.375, 0.1418], ["Sb", 0.625, 0.625, 0.1418], ["Sb", 0.875, 0.875, 0.1418], ["Ga", 0.0056, 0.9982, 0.0935], ["Ga", 0.2498, 0.2483, 0.094], ["Ga", 0.9994, 0.4993, 0.0906], ["Ga", 0.2524, 0.7478, 0.0919], ["Ga", 0.4911, 0.0068, 0.0939], ["Ga", 0.7459, 0.2579, 0.0922], ["Ga", 0.4997, 0.5007, 0.093], ["Ga", 0.7519, 0.7477, 0.0943], ["Sb", 0.1338, 0.3731, 0.044], ["Sb", 0.384, 0.1431, 0.0458], ["Sb", 0.137, 0.8825, 0.0439], ["Sb", 0.3744, 0.6187, 0.0443], ["Sb", 0.6246, 0.3857, 0.0424], ["Sb", 0.8807, 0.1316, 0.0485], ["Sb", 0.6199, 0.8756, 0.0513], ["Sb", 0.8695, 0.6263, 0.0428], ["Ga", 0.0289, 0.2238, 0.9987], ["Ga", 0.2477, 0.037, 0.9975], ["Ga", 0.9777, 0.7833, 0.0031], ["Ga", 0.3171, 0.4293, 0.9986], ["Ga", 0.4866, 0.3013, 0.9848], ["Ga", 0.7681, 0.9819, 0.0102], ["Ga", 0.5156, 0.7398, 0.0013], ["Ga", 0.7116, 0.5421, 0.9906], ["O", 0.2867, 0.2372, 0.9365], ["O", 0.6823, 0.884, 0.5709], ["Al", 0.5768, 0.8001, 0.5921], ["Al", 0.1421, 0.1236, 0.5326], ["O", 0.0612, 0.3309, 0.6671], ["Lu", 0.8106, 0.729, 0.7305], ["Lu", 0.0536, 0.1569, 0.6945], ["O", 0.1959, 0.017, 0.5627], ["Lu", 0.5107, 0.8774, 0.7608], ["Al", 0.5102, 0.5312, 0.584], ["O", 0.3377, 0.9239, 0.6631], ["Lu", 0.1318, 0.0011, 0.8471], ["O", 0.9508, 0.6239, 0.7305], ["O", 0.5125, 0.3794, 0.935], ["Lu", 0.5111, 0.487, 0.6841], ["O", 0.7553, 0.454, 0.7612], ["O", 0.5933, 0.4831, 0.5341], ["O", 0.1194, 0.162, 0.8784], ["O", 0.4115, 0.5615, 0.629], ["O", 0.1795, 0.144, 0.6405], ["O", 0.8341, 0.6056, 0.8297], ["O", 0.8647, 0.2385, 0.6637], ["O", 0.2349, 0.2213, 0.5191], ["Al", 0.3079, 0.1921, 0.6605], ["Al", 0.2794, 0.6187, 0.93], ["O", 0.2596, 0.3543, 0.7781], ["O", 0.9202, 0.8616, 0.5799], ["O", 0.5572, 0.9647, 0.7074], ["Lu", 0.6682, 0.3964, 0.9079], ["Al", 0.9301, 0.3588, 0.6473], ["O", 0.8051, 0.2474, 0.7721], ["O", 0.3313, 0.4842, 0.6996], ["Al", 0.5342, 0.6867, 0.9186], ["O", 0.4477, 0.4383, 0.8426], ["Lu", 0.686, 0.362, 0.5668], ["O", 0.0538, 0.8313, 0.6984], ["O", 0.2166, 0.4472, 0.5681], ["O", 0.5939, 0.2272, 0.5854], ["O", 0.2296, 0.1286, 0.7999], ["O", 0.7532, 0.0309, 0.6447], ["O", 0.9585, 0.3764, 0.5931], ["Lu", 0.4208, 0.1011, 0.8233], ["O", 0.5151, 0.9992, 0.6199], ["O", 0.3678, 0.4025, 0.4919], ["Lu", 0.7308, 0.0049, 0.7115], ["O", 0.5582, 0.2147, 0.7963], ["Lu", 0.0822, 0.6583, 0.6856], ["Al", 0.2488, 0.0837, 0.7479], ["O", 0.2794, 0.3354, 0.6477], ["Lu", 0.9246, 0.2379, 0.5378], ["Lu", 0.1363, 0.2744, 0.8181], ["O", 0.3163, 0.953, 0.8453], ["Al", 0.1517, 0.1952, 0.9301], ["O", 0.2435, 0.2004, 0.7128], ["O", 0.6058, 0.6423, 0.9709], ["O", 0.7467, 0.2351, 0.9003], ["O", 0.4304, 0.51, 0.77], ["O", 0.2813, 0.4833, 0.9468], ["Lu", 0.3474, 0.8759, 0.9108], ["O", 0.1285, 0.115, 0.9769], ["O", 0.4892, 0.0165, 0.895], ["Al", 0.6786, 0.1673, 0.7746], ["Al", 0.9152, 0.724, 0.8271], ["O", 0.6405, 0.6218, 0.4832], ["Lu", 0.6532, 0.0589, 0.5873], ["O", 0.3176, 0.0184, 0.9462], ["O", 0.5357, 0.9632, 0.8142], ["O", 0.6159, 0.4722, 0.6171], ["O", 0.9267, 0.0853, 0.7305], ["O", 0.509, 0.0387, 0.5348], ["Lu", 0.0758, 0.7862, 0.5799], ["Al", 0.4703, 0.2742, 0.6057], ["O", 0.152, 0.896, 0.7916], ["O", 0.0216, 0.261, 0.9424], ["O", 0.8203, 0.1591, 0.5813], ["O", 0.4009, 0.5842, 0.5457], ["Lu", 0.3645, 0.369, 0.8984], ["O", 0.8852, 0.8127, 0.8673], ["O", 0.0267, 0.46, 0.8021], ["O", 0.5097, 0.7885, 0.8722], ["Al", 0.0348, 0.5764, 0.7695], ["Lu", 0.0034, 0.9266, 0.7517], ["Lu", 0.8609, 0.8979, 0.9242], ["O", 0.7437, 0.0169, 0.9566], ["O", 0.5566, 0.7803, 0.6453], ["O", 0.7062, 0.4325, 0.8443], ["O", 0.78, 0.7256, 0.5226], ["O", 0.5095, 0.169, 0.9551], ["Lu", 0.7575, 0.3429, 0.7143], ["Al", 0.9368, 0.1701, 0.7779], ["O", 0.4024, 0.2031, 0.8745], ["O", 0.6583, 0.1761, 0.7171], ["Al", 0.1861, 0.8884, 0.6805], ["O", 0.8542, 0.888, 0.7113], ["O", 0.4798, 0.7964, 0.9506], ["Lu", 0.7512, 0.5811, 0.636], ["O", 0.1663, 0.5298, 0.641], ["O", 0.0224, 0.1118, 0.5027], ["O", 0.1517, 0.5532, 0.7378], ["O", 0.4308, 0.1366, 0.6875], ["Al", 0.5892, 0.7206, 0.693], ["O", 0.9138, 0.0296, 0.8878], ["O", 0.6457, 0.7855, 0.7359], ["O", 0.4018, 0.6268, 0.9016], ["O", 0.1332, 0.9074, 0.6275], ["Lu", 0.8306, 0.9569, 0.8302], ["O", 0.6077, 0.6612, 0.5773], ["Lu", 0.1928, 0.3746, 0.7206], ["Al", 0.692, 0.6085, 0.536], ["Al", 0.3326, 0.4454, 0.8088], ["O", 0.1516, 0.634, 0.9019], ["O", 0.8475, 0.9338, 0.5024], ["Al", 0.6991, 0.5817, 0.8443], ["O", 0.0153, 0.7164, 0.631], ["O", 0.2265, 0.3994, 0.8545], ["O", 0.2771, 0.7857, 0.5133], ["O", 0.9698, 0.4209, 0.5134], ["O", 0.5, 0.3165, 0.6566], ["O", 0.8014, 0.7303, 0.662], ["Al", 0.3424, 0.717, 0.552], ["Lu", 0.3757, 0.7469, 0.6475], ["O", 0.5779, 0.3631, 0.725], ["O", 0.1558, 0.008, 0.7152], ["O", 0.161, 0.8787, 0.8925], ["O", 0.0014, 0.782, 0.9465], ["Al", 0.1103, 0.0466, 0.6098], ["O", 0.9768, 0.0444, 0.8062], ["O", 0.2396, 0.7446, 0.6898], ["Lu", 0.6448, 0.1009, 0.9181], ["O", 0.3553, 0.9876, 0.7615], ["Al", 0.1586, 0.5683, 0.5886], ["O", 0.4522, 0.6847, 0.7041], ["O", 0.4348, 0.3927, 0.5778], ["O", 0.7654, 0.2854, 0.5151], ["Lu", 0.1369, 0.5513, 0.8471], ["Al", 0.3957, 0.1301, 0.923], ["O", 0.0331, 0.5968, 0.5666], ["Al", 0.3001, 0.4785, 0.6472], ["Al", 0.5635, 0.9194, 0.8643], ["Al", 0.8111, 0.855, 0.5452], ["O", 0.28, 0.584, 0.8144], ["O", 0.8653, 0.8777, 0.9925], ["O", 0.7334, 0.0364, 0.7796], ["Lu", 0.5796, 0.428, 0.7903], ["O", 0.2537, 0.7517, 0.9499], ["O", 0.8813, 0.8185, 0.7868], ["O", 0.6229, 0.6026, 0.8888], ["O", 0.9495, 0.2578, 0.8304], ["O", 0.982, 0.0533, 0.6391], ["O", 0.7968, 0.5261, 0.5651], ["Lu", 0.9212, 0.198, 0.8915], ["O", 0.236, 0.6913, 0.5887], ["O", 0.3775, 0.7723, 0.7862], ["Al", 0.9385, 0.4938, 0.5586], ["O", 0.3711, 0.1697, 0.6078], ["O", 0.8377, 0.4525, 0.6659], ["O", 0.0511, 0.2489, 0.7552], ["O", 0.6983, 0.9551, 0.8769], ["Al", 0.1265, 0.7677, 0.9226], ["O", 0.0434, 0.6703, 0.8115], ["Al", 0.4619, 0.9997, 0.6706], ["Al", 0.8573, 0.1219, 0.6317], ["Al", 0.3425, 0.4478, 0.5417], ["Lu", 0.4519, 0.6376, 0.8353], ["Lu", 0.1435, 0.3101, 0.6068], ["Lu", 0.9205, 0.859, 0.6501], ["Lu", 0.8562, 0.4079, 0.8097], ["Al", 0.5336, 0.2367, 0.7001], ["O", 0.6491, 0.5908, 0.6895], ["Lu", 0.319, 0.629, 0.7447], ["O", 0.6027, 0.6043, 0.8058], ["O", 0.0653, 0.1777, 0.5755], ["O", 0.4301, 0.8094, 0.5795], ["O", 0.7693, 0.4683, 0.9487], ["Al", 0.2927, 0.888, 0.7972], ["O", 0.1267, 0.6128, 0.4876], ["Lu", 0.3817, 0.0101, 0.5767]]}, "structure_after_r2scan": {"lattice_angstrom": [[12.272, 0.0, 0.0], [0.0, 12.272, 0.0], [0.0, 0.0, 32.449]], "sites_fractional": [["Ga", 0.9505, 0.9956, 0.4735], ["Ga", 0.2861, 0.2697, 0.4758], ["Ga", 0.0314, 0.4949, 0.4727], ["Ga", 0.2119, 0.7158, 0.4723], ["Ga", 0.5579, 0.0646, 0.4818], ["Ga", 0.7035, 0.2102, 0.4713], ["Ga", 0.5421, 0.5142, 0.4804], ["Ga", 0.7463, 0.7332, 0.4686], ["Sb", 0.1356, 0.36, 0.4241], ["Sb", 0.3903, 0.1243, 0.4284], ["Sb", 0.1118, 0.8785, 0.4304], ["Sb", 0.3813, 0.6199, 0.4316], ["Sb", 0.6228, 0.3729, 0.4252], ["Sb", 0.8591, 0.1285, 0.4206], ["Sb", 0.6222, 0.8825, 0.4317], ["Sb", 0.8858, 0.6145, 0.4255], ["Ga", 0.999, 0.2481, 0.3786], ["Ga", 0.2498, 0.0009, 0.3831], ["Ga", 0.0005, 0.7505, 0.3796], ["Ga", 0.2547, 0.5002, 0.3812], ["Ga", 0.4981, 0.2504, 0.3781], ["Ga", 0.7426, 0.9919, 0.3781], ["Ga", 0.4995, 0.7514, 0.3829], ["Ga", 0.7511, 0.4994, 0.3797], ["Sb", 0.125, 0.125, 0.3309], ["Sb", 0.375, 0.375, 0.3309], ["Sb", 0.125, 0.625, 0.3309], ["Sb", 0.375, 0.875, 0.3309], ["Sb", 0.625, 0.125, 0.3309], ["Sb", 0.875, 0.375, 0.3309], ["Sb", 0.625, 0.625, 0.3309], ["Sb", 0.875, 0.875, 0.3309], ["Ga", 0.0, 0.0, 0.2836], ["Ga", 0.25, 0.25, 0.2836], ["Ga", 0.0, 0.5, 0.2836], ["Ga", 0.25, 0.75, 0.2836], ["Ga", 0.5, 0.0, 0.2836], ["Ga", 0.75, 0.25, 0.2836], ["Ga", 0.5, 0.5, 0.2836], ["Ga", 0.75, 0.75, 0.2836], ["Sb", 0.125, 0.375, 0.2364], ["Sb", 0.375, 0.125, 0.2364], ["Sb", 0.125, 0.875, 0.2364], ["Sb", 0.375, 0.625, 0.2364], ["Sb", 0.625, 0.375, 0.2364], ["Sb", 0.875, 0.125, 0.2364], ["Sb", 0.625, 0.875, 0.2364], ["Sb", 0.875, 0.625, 0.2364], ["Ga", 0.0, 0.25, 0.1891], ["Ga", 0.25, 0.0, 0.1891], ["Ga", 0.0, 0.75, 0.1891], ["Ga", 0.25, 0.5, 0.1891], ["Ga", 0.5, 0.25, 0.1891], ["Ga", 0.75, 0.0, 0.1891], ["Ga", 0.5, 0.75, 0.1891], ["Ga", 0.75, 0.5, 0.1891], ["Sb", 0.125, 0.125, 0.1418], ["Sb", 0.375, 0.375, 0.1418], ["Sb", 0.125, 0.625, 0.1418], ["Sb", 0.375, 0.875, 0.1418], ["Sb", 0.625, 0.125, 0.1418], ["Sb", 0.875, 0.375, 0.1418], ["Sb", 0.625, 0.625, 0.1418], ["Sb", 0.875, 0.875, 0.1418], ["Ga", 0.0058, 0.9983, 0.0935], ["Ga", 0.2514, 0.249, 0.0949], ["Ga", 0.9939, 0.5026, 0.0927], ["Ga", 0.2485, 0.7525, 0.0938], ["Ga", 0.4908, 0.01, 0.0938], ["Ga", 0.7481, 0.2557, 0.0927], ["Ga", 0.5008, 0.4964, 0.094], ["Ga", 0.7515, 0.7477, 0.0945], ["Sb", 0.1186, 0.3659, 0.0468], ["Sb", 0.3828, 0.1468, 0.0437], ["Sb", 0.1366, 0.8823, 0.0438], ["Sb", 0.3797, 0.629, 0.0477], ["Sb", 0.6289, 0.3845, 0.0431], ["Sb", 0.8787, 0.1273, 0.0475], ["Sb", 0.6181, 0.8759, 0.0519], ["Sb", 0.8684, 0.6245, 0.0433], ["Ga", 0.0257, 0.2158, 0.9975], ["Ga", 0.2487, 0.0321, 0.9974], ["Ga", 0.9785, 0.779, 0.0045], ["Ga", 0.2617, 0.4837, 0.0083], ["Ga", 0.5132, 0.2724, 0.9866], ["Ga", 0.7686, 0.9744, 0.0098], ["Ga", 0.5215, 0.7415, 0.0008], ["Ga", 0.7143, 0.5384, 0.9914], ["O", 0.2922, 0.2279, 0.9384], ["O", 0.6942, 0.8779, 0.5728], ["Al", 0.5847, 0.7928, 0.591], ["Al", 0.1389, 0.1079, 0.5335], ["O", 0.0642, 0.3335, 0.6715], ["Lu", 0.8216, 0.7206, 0.7276], ["Lu", 0.0519, 0.1579, 0.6981], ["O", 0.1789, 0.996, 0.5647], ["Lu", 0.506, 0.8646, 0.758], ["Al", 0.5195, 0.5269, 0.5835], ["O", 0.3382, 0.9219, 0.6623], ["Lu", 0.1304, 0.9941, 0.8481], ["O", 0.9573, 0.611, 0.7341], ["O", 0.5127, 0.3656, 0.9415], ["Lu", 0.5238, 0.4725, 0.6786], ["O", 0.7538, 0.4422, 0.7624], ["O", 0.6019, 0.4774, 0.5347], ["O", 0.1207, 0.1541, 0.8797], ["O", 0.426, 0.5638, 0.6282], ["O", 0.1766, 0.146, 0.643], ["O", 0.8375, 0.5938, 0.8317], ["O", 0.875, 0.233, 0.6693], ["O", 0.2519, 0.1727, 0.5158], ["Al", 0.3069, 0.1894, 0.6623], ["Al", 0.2852, 0.6166, 0.9308], ["O", 0.2586, 0.3555, 0.7784], ["O", 0.9418, 0.8545, 0.578], ["O", 0.5529, 0.9589, 0.7065], ["Lu", 0.6672, 0.3883, 0.9095], ["Al", 0.9325, 0.3557, 0.651], ["O", 0.8025, 0.2348, 0.7747], ["O", 0.349, 0.4902, 0.696], ["Al", 0.5381, 0.6778, 0.9188], ["O", 0.4493, 0.4256, 0.8445], ["Lu", 0.6926, 0.348, 0.5686], ["O", 0.0613, 0.8248, 0.7002], ["O", 0.2347, 0.4613, 0.5848], ["O", 0.5884, 0.2188, 0.5808], ["O", 0.2354, 0.1246, 0.801], ["O", 0.7453, 0.0374, 0.6457], ["O", 0.964, 0.3722, 0.5971], ["Lu", 0.423, 0.0926, 0.8242], ["O", 0.5134, 0.0018, 0.6191], ["O", 0.3372, 0.3948, 0.4984], ["Lu", 0.7295, 0.9867, 0.7115], ["O", 0.5583, 0.1998, 0.7976], ["Lu", 0.0889, 0.6547, 0.6902], ["Al", 0.2518, 0.0811, 0.7488], ["O", 0.2854, 0.3341, 0.6513], ["Lu", 0.929, 0.2376, 0.5394], ["Lu", 0.1365, 0.2702, 0.8168], ["O", 0.315, 0.9466, 0.8463], ["Al", 0.1559, 0.1896, 0.9304], ["O", 0.2447, 0.1995, 0.7149], ["O", 0.6065, 0.6365, 0.9734], ["O", 0.7485, 0.2278, 0.903], ["O", 0.4308, 0.5095, 0.7739], ["O", 0.2819, 0.486, 0.9538], ["Lu", 0.3493, 0.8718, 0.9101], ["O", 0.13, 0.1117, 0.9779], ["O", 0.4897, 0.0041, 0.8941], ["Al", 0.6776, 0.1523, 0.7751], ["Al", 0.9174, 0.7129, 0.8268], ["O", 0.6486, 0.6224, 0.4853], ["Lu", 0.6549, 0.0547, 0.5876], ["O", 0.3217, 0.0115, 0.9474], ["O", 0.5326, 0.9496, 0.8131], ["O", 0.6218, 0.4621, 0.617], ["O", 0.9255, 0.0763, 0.732], ["O", 0.5146, 0.0303, 0.5341], ["Lu", 0.1155, 0.8153, 0.5762], ["Al", 0.4706, 0.2678, 0.6047], ["O", 0.1503, 0.8901, 0.7931], ["O", 0.0258, 0.2581, 0.9424], ["O", 0.8168, 0.1778, 0.586], ["O", 0.4081, 0.5823, 0.5448], ["Lu", 0.368, 0.3593, 0.9002], ["O", 0.8875, 0.8021, 0.8671], ["O", 0.0313, 0.4483, 0.8043], ["O", 0.5119, 0.7762, 0.8726], ["Al", 0.0434, 0.5652, 0.7724], ["Lu", 0.0044, 0.9224, 0.7516], ["Lu", 0.863, 0.8861, 0.9241], ["O", 0.7464, 0.0061, 0.9559], ["O", 0.5636, 0.779, 0.6442], ["O", 0.7071, 0.4237, 0.8459], ["O", 0.7917, 0.7186, 0.5248], ["O", 0.5207, 0.1469, 0.9552], ["Lu", 0.7571, 0.3285, 0.7166], ["Al", 0.9336, 0.1593, 0.7799], ["O", 0.4119, 0.1964, 0.8766], ["O", 0.6585, 0.1648, 0.7184], ["Al", 0.1933, 0.8863, 0.6833], ["O", 0.8624, 0.8796, 0.7066], ["O", 0.484, 0.7904, 0.9499], ["Lu", 0.758, 0.5732, 0.6357], ["O", 0.1704, 0.5299, 0.6513], ["O", 0.0161, 0.105, 0.5054], ["O", 0.162, 0.5516, 0.7409], ["O", 0.4284, 0.1324, 0.6882], ["Al", 0.593, 0.7242, 0.6927], ["O", 0.9124, 0.0204, 0.8891], ["O", 0.6614, 0.7936, 0.7322], ["O", 0.4075, 0.613, 0.9034], ["O", 0.1334, 0.9132, 0.6325], ["Lu", 0.8311, 0.9447, 0.8296], ["O", 0.618, 0.6536, 0.5782], ["Lu", 0.2109, 0.3823, 0.7171], ["Al", 0.7039, 0.6016, 0.5374], ["Al", 0.3329, 0.4403, 0.8109], ["O", 0.1556, 0.6283, 0.9047], ["O", 0.846, 0.9278, 0.503], ["Al", 0.7021, 0.5729, 0.8465], ["O", 0.0641, 0.7097, 0.6275], ["O", 0.2287, 0.3892, 0.8579], ["O", 0.2505, 0.7746, 0.5231], ["O", 0.9742, 0.4083, 0.5156], ["O", 0.5137, 0.3019, 0.6551], ["O", 0.8452, 0.7049, 0.6601], ["Al", 0.3473, 0.7112, 0.555], ["Lu", 0.3805, 0.746, 0.6489], ["O", 0.575, 0.3543, 0.7259], ["O", 0.1573, 0.0054, 0.717], ["O", 0.1628, 0.8749, 0.8949], ["O", 0.0051, 0.7769, 0.9484], ["Al", 0.107, 0.0496, 0.6128], ["O", 0.975, 0.0354, 0.8082], ["O", 0.2477, 0.7441, 0.6933], ["Lu", 0.6515, 0.0867, 0.915], ["O", 0.3536, 0.9784, 0.7615], ["Al", 0.1429, 0.5959, 0.6036], ["O", 0.4587, 0.7125, 0.7102], ["O", 0.4388, 0.391, 0.5791], ["O", 0.7705, 0.2794, 0.5147], ["Lu", 0.1372, 0.54, 0.8509], ["Al", 0.4012, 0.1204, 0.9236], ["O", 0.0441, 0.5817, 0.5664], ["Al", 0.3061, 0.4797, 0.6415], ["Al", 0.5634, 0.9068, 0.8626], ["Al", 0.8241, 0.8476, 0.547], ["O", 0.2798, 0.5769, 0.8195], ["O", 0.8604, 0.8647, 0.9938], ["O", 0.7336, 0.0218, 0.7798], ["Lu", 0.5792, 0.422, 0.7914], ["O", 0.2592, 0.7482, 0.9513], ["O", 0.8845, 0.8075, 0.786], ["O", 0.6331, 0.5919, 0.893], ["O", 0.9476, 0.2503, 0.8324], ["O", 0.977, 0.051, 0.6383], ["O", 0.8048, 0.5175, 0.5662], ["Lu", 0.9232, 0.189, 0.8924], ["O", 0.2547, 0.6949, 0.5968], ["O", 0.375, 0.7644, 0.7895], ["Al", 0.9468, 0.4856, 0.5606], ["O", 0.3664, 0.1681, 0.6079], ["O", 0.8308, 0.4415, 0.6675], ["O", 0.0468, 0.2361, 0.7586], ["O", 0.6982, 0.9421, 0.8757], ["Al", 0.1304, 0.7631, 0.9244], ["O", 0.047, 0.6592, 0.8143], ["Al", 0.4606, 0.9979, 0.6699], ["Al", 0.854, 0.1235, 0.6348], ["Al", 0.339, 0.4512, 0.5468], ["Lu", 0.4495, 0.6324, 0.8353], ["Lu", 0.1444, 0.3131, 0.6113], ["Lu", 0.9457, 0.8477, 0.648], ["Lu", 0.857, 0.3993, 0.8108], ["Al", 0.5357, 0.2269, 0.7007], ["O", 0.6502, 0.5945, 0.6874], ["Lu", 0.3273, 0.6278, 0.7448], ["O", 0.6045, 0.5974, 0.8089], ["O", 0.0766, 0.1797, 0.5753], ["O", 0.4404, 0.8072, 0.5769], ["O", 0.7686, 0.4535, 0.9521], ["Al", 0.2913, 0.8817, 0.7981], ["O", 0.1236, 0.6039, 0.4845], ["Lu", 0.385, 0.0123, 0.5754]]}, "definitions": "The barrier for holes is the channel's valence edge less the insulator's, and that for electrons is the insulator's conduction edge less the channel's. By our own rule, the glass's valence edge passes over one filled level for every 20 anions, which in oxides usually puts it 0.2 to 0.7 eV under the highest, and with nitrogen can put it further. Its conduction edge passes over up to as many empty levels that are spread over fewer than ten atoms.", "run_times": ["r²SCAN and HSE06 on the channel's crystal in our DFT code (8 atoms): 64 s on 16 vCPUs (AMD EPYC).", "melt, quench and vibrations of the glass with PET-MAD, 6 runs (110 atoms): 2,992 to 3,443 s each on 4 vCPUs (AMD EPYC).", "r²SCAN relaxation of the glass in our DFT code, 6 runs (110 atoms): 153 to 963 s each on 16 vCPUs (AMD EPYC, Intel Xeon).", "levels of the glass in our DFT code, once with HSE06 and twice with dielectric-dependent PBE0, 6 runs (110 atoms): 305 to 1,086 s each on 16 vCPUs (AMD EPYC, Intel Xeon).", "melt and quench of the insulator on the channel with PET-MAD, 10 runs (265 atoms): 640 to 1,580 s each on 16 vCPUs (AMD EPYC, Intel Xeon).", "r²SCAN relaxation of the stack in our DFT code, 10 runs (265 atoms): 433 to 1,292 s each on 16 vCPUs (AMD EPYC, Intel Xeon)."]}